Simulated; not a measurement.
{"subject": "Segregation of O to the coincidence interface of Mo(110) with Ru(0001)", "series": ["Guests at the coincidence interface of Mo(110) with Ru(0001), in which the guest changes", "O at the interfaces of Mo (bcc), in which the other material or the faces that meet changes"], "method": "Plane-wave PAW r²SCAN, at a cutoff of 540 eV, with no spin–orbit coupling, zero-point energy or entropy. The periodic cell has 154 sites and one guest for every 1.05 nm² of the interface, 9.5 Å from its images. Its size is fixed, and its second interface, whose atoms are held, is 13.3 Å away across the Mo. The learned potential PET-MAD proposed forms at the interface from 84 starts. r²SCAN relaxed 11 of those forms, mostly the likeliest to be lowest. The perfect crystal, in a cell of 128 sites, was searched likewise. The starts had the guest both on sites and in holes, and an atom that it replaces goes to the perfect crystal. A guest beside a vacancy wasn't tried, and a large one may lie lower there. Nor was it tried on the sites of the Ru or inside that, where it may lie lower. Relaxations ran to 0.015 eV/Å, looser than the program's default, on 4 k-points with a Gaussian smearing of 0.25 eV. Each energy is a single point on 24 k-points, at a smearing of 0.15 eV, with a search for lower electronic states, extrapolated to no smearing. In those the program solves a few k-points and interpolates to the rest, which isn't its default, and the search's trials take a coarser mesh. The other cells' meshes are about as dense. The other methods are such single points on r²SCAN's lowest structures, scaled to their own volume of Mo: PBEsol (510 eV, lengths × 0.9932) and RPBE (510 eV, lengths × 1.008). Neighbours are an element's atoms up to 1.25 times as far as its nearest. A segregation energy is a form's energy less that of the guest's lowest form in the perfect crystal, so a negative one means that the interface binds it. Whether the guest would dissolve or precipitate isn't tested.", "known_errors": "In our tests on 6 cases at interfaces, twice the area moved the lowest segregation energy by 0.04 eV on average (8% of the mean size, and at most 0.11 eV), and the change in the work of separation by 0.07 eV on average (8% of the mean size, and at most 0.18 eV). Harder searches on other potentials found a form over 0.05 eV lower, in the bulk or at the interface, in none of 20 random cases, and on the faces in 4 of 20. None of those tests had a compound wire or SiO2. ", "lab_check": "Too few measurements could be compared to pass or fail our segregation energies at interfaces. Against the only one, a loosely measured enthalpy at Al's interface with Al₂O₃, r²SCAN bound the guest too weakly, by 57% of the measured size.", "clean_interface": {"method": "r²SCAN", "surface_cells_of_wire_and_partner": [15, 16], "angle_between_their_shortest_lattice_vectors_deg": 24.7, "wire_strain_percent": 0, "partner_principal_strains_percent": [3.0, 0.9], "wire_thickness_A": 13.3, "partner_thickness_A": 8.6, "wire_atoms_in_a_full_layer": 15, "wire_atoms_added_at_the_interface": 0, "wires_outer_layers": [{"atoms": 15, "spacing_from_the_partners_first_layer_A": 2.27}], "pairs_across_the_interface": {"Mo-Ru": {"shortest_A": 2.43, "within_3.6_A": {"pairs_per_nm2": 51.3, "mean_A": 2.94}}}, "work_of_separation_J_m2": 4.95, "work_of_parting_one_layer_within_the_wire_J_m2": 5.99, "found_by": "learned potentials' searches over translations and the number of the wire's atoms, with the lowest forms relaxed in r²SCAN. The orientation and termination were chosen, and the interface was kept sharp."}, "in_the_perfect_crystal": [{"form": "interstitial", "r²SCAN": {"nearest_site_of_the_clean_cell_A": 1.61, "guest_to_neighbours_A": {"Mo": [1.93, 1.93, 2.07, 2.07]}, "guest_Voronoi_volume_A3": 9.9, "largest_move_of_the_host_A": 0.32, "guest_Bader_charge_e": -1.27}}, {"form": "in place of Mo", "r²SCAN": {"site_without_the_guest": {"neighbours": "14 Mo at a mean 2.91 Å", "Voronoi_volume_A3": 15.6}, "guest_off_that_site_A": 1.3, "guest_to_neighbours_A": {"Mo": [2.03, 2.18, 2.18, 2.19, 2.19]}, "guest_Voronoi_volume_A3": 13.4, "largest_move_of_the_host_A": 0.18, "guest_Bader_charge_e": -1.2, "above_the_lowest_eV": 0.32}}], "at_the_interface": [{"form": "interstitial, 1.4 Å from the plane", "such_places_per_nm2": 1.9, "r²SCAN": {"nearest_site_of_the_clean_cell_A": 1.59, "guest_to_neighbours_A": {"Mo": [1.97, 1.97, 2.03, 2.14, 2.3]}, "guest_Voronoi_volume_A3": 10.4, "largest_move_of_the_host_A": 0.4, "guest_Bader_charge_e": -1.24, "segregation_energy_eV": -1.08}}, {"form": "interstitial, 1.6 Å from the plane", "such_places_per_nm2": 1.9, "r²SCAN": {"nearest_site_of_the_clean_cell_A": 1.71, "guest_to_neighbours_A": {"Mo": [1.97, 1.98, 1.99, 2.01]}, "guest_Voronoi_volume_A3": 10.9, "largest_move_of_the_host_A": 0.29, "guest_Bader_charge_e": -1.23, "segregation_energy_eV": -1.0}}, {"form": "interstitial, 1.4 Å from the plane", "such_places_per_nm2": 0.95, "r²SCAN": {"nearest_site_of_the_clean_cell_A": 1.65, "guest_to_neighbours_A": {"Mo": [1.95, 1.96, 2.03, 2.26, 2.26]}, "guest_Voronoi_volume_A3": 10.5, "largest_move_of_the_host_A": 0.32, "guest_Bader_charge_e": -1.24, "segregation_energy_eV": -0.99}}, {"form": "interstitial, 1.6 Å from the plane", "such_places_per_nm2": 1.9, "r²SCAN": {"nearest_site_of_the_clean_cell_A": 1.72, "guest_to_neighbours_A": {"Mo": [1.98, 1.99, 1.99, 2.0]}, "guest_Voronoi_volume_A3": 10.8, "largest_move_of_the_host_A": 0.29, "guest_Bader_charge_e": -1.23, "segregation_energy_eV": -0.98}}, {"form": "interstitial, on the plane", "such_places_per_nm2": 1.9, "r²SCAN": {"nearest_site_of_the_clean_cell_A": 1.82, "guest_to_neighbours_A": {"Mo": [2.03, 2.09, 2.17], "Ru": [2.11, 2.17, 2.27]}, "guest_Voronoi_volume_A3": 10.1, "largest_move_of_the_host_A": 0.26, "guest_Bader_charge_e": -1.18, "segregation_energy_eV": -0.82}}, {"form": "interstitial, 0.2 Å from the plane, towards the Ru", "such_places_per_nm2": 1.9, "r²SCAN": {"nearest_site_of_the_clean_cell_A": 1.78, "guest_to_neighbours_A": {"Ru": [2.03, 2.05, 2.06], "Mo": [2.03, 2.12]}, "guest_Voronoi_volume_A3": 10.3, "largest_move_of_the_host_A": 0.27, "guest_Bader_charge_e": -1.12, "segregation_energy_eV": -0.78}}], "lowest_form": {"segregation_energy_eV": {"r²SCAN": -1.08, "PBEsol": -1.07, "RPBE": -0.97}, "agreement": "The methods agree on the sign. In r²SCAN, PBEsol and RPBE the interface binds the guest. They span 0.11 eV, or 10% of the largest."}, "cohesion": {"method": "The cell is parted between its two materials by 13 Å of vacuum, with a dipole correction, and relaxed. The change in the work of separation is the guest's energy on the faces less that in its lowest form at the interface (Rice and Wang's measure), so a positive one strengthens it and a negative one embrittles it. This is ideal brittle parting, with no plasticity, and it matters only as far as the guest gathers there. r²SCAN relaxed 4 of the potential's forms on the faces. The two materials stay joined at the cell's second interface.", "lab_check": "This sort missed its lab check, of the sign of a guest's effect on adhesion. With the guest in the lowest form that counted on either face, r²SCAN (in some cases r²SCAN+rVV10) had the right sign in 12 of 13 cases where it lowers a measured adhesion, and in 6 of 11 where it raises one (3 of 11 before we found values on oxides' faces unsound, and stopped counting them). With the guest kept on the wire's face those were 9 of 13 and 9 of 11. Most of the measurements are loose, and a bare face can be far more reactive than a real one.", "with_the_guest_on_the_face_of_the_wire": {"form": "added, 1.2 Å beyond the outermost plane of the face of Mo", "r²SCAN": {"guest_to_neighbours_A": {"Mo": [2.03, 2.03, 2.05]}, "largest_move_of_the_host_A": 0.14, "guest_Bader_charge_e": -1.13, "change_in_work_function_eV": 0.03, "segregation_energy_eV": -4.14}, "change_in_work_of_separation_eV_per_guest": {"r²SCAN": -3.06, "PBEsol": -3.03, "RPBE": -3.14}, "at_this_coverage": {"r²SCAN": {"J_m2": -0.47, "percent_of_the_clean_work": -9.4}}, "agreement": "The methods agree on the sign. In r²SCAN, PBEsol and RPBE it lowers the work of separation of the interface. They span 0.11 eV, or 4% of the largest."}, "with_the_guest_on_the_face_of_the_other_material": {"form": "added, 1.1 Å beyond the outermost plane of the face of Ru", "r²SCAN": {"guest_to_neighbours_A": {"Ru": [1.98, 1.99, 1.99]}, "largest_move_of_the_host_A": 0.13, "guest_Bader_charge_e": -0.93, "change_in_work_function_eV": 0.06, "segregation_energy_eV": -3.01}, "change_in_work_of_separation_eV_per_guest": {"r²SCAN": -1.93, "PBEsol": -1.96, "RPBE": -2.01}, "at_this_coverage": {"r²SCAN": {"J_m2": -0.29, "percent_of_the_clean_work": -5.9}}, "agreement": "The methods agree on the sign. In r²SCAN, PBEsol and RPBE it lowers the work of this parting, which isn't the easiest. They span 0.08 eV, or 4% of the largest."}}, "structure": {"about": "The lowest form at the interface, relaxed in r²SCAN, in Å, from the guest outwards. The interface is normal to z.", "cell": [[-5.457, -7.718, 0.0], [11.824, -2.573, 0.0], [-0.055, -0.078, 21.991]], "atoms": "O 0.00 0.00 0.00; Mo 1.25 1.46 0.42; Mo -1.00 -1.67 0.32; Mo 0.05 -0.08 -2.02; Mo -1.79 1.15 0.23; Mo 1.87 -1.31 0.27; Ru 1.12 0.41 2.68; Ru -1.48 -0.60 2.59; Mo -0.84 2.51 -1.97; Mo -2.71 -0.09 -2.00; Mo 2.80 -0.08 -1.99; Ru -1.15 2.13 2.46; Mo 0.94 -2.67 -1.98; Ru 0.90 -2.34 2.44; Mo 1.88 2.49 -1.97; Mo -1.78 -2.67 -1.98; Mo 0.02 3.80 0.30; Mo -3.59 -1.26 0.25; Mo 3.83 1.09 0.24; Mo 0.05 -4.02 0.24; Ru 1.35 3.16 2.57; Ru 3.38 -1.15 2.56; Ru -3.56 0.92 2.55; Mo 0.96 1.20 -4.20; Ru -1.57 -3.36 2.52; Mo -0.87 -1.38 -4.21; Mo -2.62 3.77 0.28; Mo 2.74 3.79 0.30; Ru 3.54 1.71 2.58; Mo -1.77 1.20 -4.20; Mo -4.55 1.22 0.27; Ru -0.50 0.67 4.66; Mo 2.68 -3.92 0.26; Mo -3.58 2.48 -1.97; Mo 4.58 -1.42 0.24; Mo 1.86 -1.38 -4.20; Mo 3.67 -2.66 -1.98; Ru -3.98 -1.92 2.56; Ru 1.80 -1.03 4.70; Ru -0.68 -2.06 4.66; Ru 2.02 1.74 4.70; Ru -3.02 -0.54 4.64; Mo -4.50 -2.65 -1.96; Mo 4.61 2.47 -1.98; Mo 0.05 3.78 -4.19; Ru -3.52 3.65 2.57; Mo -3.60 -1.37 -4.19; Ru 3.28 -3.86 2.60; Mo 3.69 1.19 -4.20; Mo 0.04 -3.95 -4.20; Mo -5.43 -0.09 -1.97; Ru -0.24 3.40 4.69; Ru -2.73 2.25 4.65; Mo 5.53 -0.10 -1.99; Ru 1.60 -3.71 4.65; Mo -2.68 3.77 -4.19; Mo -4.50 1.19 -4.20; Ru 5.80 -0.03 2.41; Mo 2.77 3.77 -4.20; Ru 4.28 0.19 4.64; Mo 4.59 -1.38 -4.20; Mo 2.77 -3.95 -4.19; Mo 0.04 -0.09 -6.42; Mo -6.35 -1.40 0.28; Ru -3.19 -3.26 4.68; Mo 6.50 1.22 0.26; Ru -6.16 -0.11 2.51; Ru 4.10 -2.54 4.66; Ru 1.09 0.44 6.77; Ru -1.41 -0.63 6.74; Mo -0.87 2.48 -6.41; Mo -2.69 -0.09 -6.42; Mo 2.77 -0.09 -6.42; Mo 0.94 -2.67 -6.42; Ru -5.22 1.14 4.65; Mo 1.86 2.48 -6.42; Ru -1.14 2.12 6.72; Ru 4.56 2.92 4.66; Ru 6.11 2.71 2.57; Ru 0.88 -2.29 6.74; Mo -1.78 -2.67 -6.42; Ru -2.55 4.96 4.68; Ru -5.52 -1.61 4.66; Ru -6.46 -2.90 2.55; Ru 1.34 3.17 6.76; Ru 3.38 -1.11 6.75; Ru -1.61 -3.33 6.71; Mo -6.33 -1.37 -4.19; Ru -3.64 0.95 6.74; Mo 6.42 1.19 -4.20; Mo -3.60 2.48 -6.42; Ru 3.64 1.64 6.75; Mo 3.67 -2.67 -6.43; Mo -7.23 -2.65 -1.96; Mo 7.33 2.48 -1.99; Ru -3.93 -1.83 6.72; Mo 4.58 2.47 -6.43; Mo -4.51 -2.66 -6.42; Ru 6.76 1.25 4.69; Ru 3.19 -3.83 6.75; Mo -5.42 -0.10 -6.42; Ru -3.46 3.66 6.76; Mo 5.50 -0.10 -6.42; Mo 0.94 1.20 -8.63; Mo -0.87 -1.39 -8.65; Ru -0.49 0.69 8.83; Mo -1.78 1.20 -8.62; Ru 5.86 -0.03 6.73; Mo 1.85 -1.39 -8.64; Ru -6.11 -0.15 6.71; Ru -0.70 -2.00 8.90; Ru 1.78 -1.01 8.93; Ru 2.10 1.65 8.84; Ru -3.04 -0.58 8.80; Mo 0.04 3.77 -8.63; Mo 3.67 1.18 -8.63; Mo -3.60 -1.37 -8.65; Ru -2.69 2.25 8.83; Mo 0.03 -3.96 -8.65; Ru 6.14 2.71 6.75; Ru -0.19 3.45 8.97; Ru 1.64 -3.74 8.85; Ru -6.43 -2.91 6.75; Mo -2.69 3.76 -8.63; Ru 4.25 0.21 8.85; Mo 2.77 3.76 -8.64; Mo -4.52 1.19 -8.65; Mo 4.58 -1.39 -8.64; Mo 2.76 -3.96 -8.63; Ru -3.22 -3.24 8.85; Mo -7.24 -2.66 -6.42; Mo 7.32 2.47 -6.42; Ru 4.20 -2.49 8.81; Ru -5.16 1.15 8.90; Ru 4.57 3.03 8.81; Ru -5.48 -1.63 8.85; Mo -6.33 -1.38 -8.65; Mo 6.40 1.18 -8.64; Mo 0.05 -0.12 -10.85; Mo -0.90 2.44 -10.86; Mo -2.63 -0.01 -10.85; Mo 2.77 -0.07 -10.84; Mo 0.92 -2.65 -10.88; Ru 6.77 1.25 8.93; Mo 1.82 2.56 -10.86; Mo -1.79 -2.70 -10.89; Mo -3.63 2.48 -10.85; Mo 3.59 -2.73 -10.87; Mo 4.55 2.38 -10.87; Mo -4.49 -2.64 -10.85; Mo -5.45 -0.11 -10.89; Mo 5.51 -0.11 -10.88; Ru -8.10 -2.71 8.84; Mo -7.16 -2.67 -10.86; Mo 7.33 2.49 -10.84"}, "run_times": ["relaxations with the learned potential PET-MAD, which propose the guest's sites, 3 runs (128 to 154 atoms): 107 to 574 s each on 16 vCPUs (AMD EPYC, Intel Xeon).", "r²SCAN relaxation, 4 runs (128 to 129 atoms): 162 to 492 s each on 8 vCPUs (AMD EPYC).", "r²SCAN single point, with a search for lower electronic states, in the DFT code, 8 runs (128 to 155 atoms): 34 to 115 s each on one H200.", "PBEsol stresses of the perfect crystal, for its lattice, in the DFT code (1 atoms): 5 s on 16 vCPUs (AMD EPYC).", "PBEsol single point, with a search for lower electronic states, in the DFT code, 8 runs (128 to 155 atoms): 30 to 48 s each on one H200.", "RPBE stresses of the perfect crystal, for its lattice, in the DFT code (1 atoms): 4 s on 16 vCPUs (AMD EPYC).", "RPBE single point, with a search for lower electronic states, in the DFT code, 8 runs (128 to 155 atoms): 19 to 48 s each on one H200.", "r²SCAN relaxation, 12 runs (154 to 155 atoms): 14 to 24 s each on one H200.", "r²SCAN relaxation, 7 runs (154 to 155 atoms): 346 to 683 s each on 16 vCPUs (AMD EPYC, Intel Xeon).", "r²SCAN single point, with a search for lower electronic states, in the DFT code, 6 runs (155 atoms): 1,180 to 1,827 s each on 16 vCPUs (AMD EPYC, Intel Xeon)."]}